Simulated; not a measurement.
{"formula": "Li4FeW3O12", "space_group": "P2", "property": "Bader charges", "method": {"name": "r²SCAN+U (U = 2.5 eV on Fe and 3 eV on W), with Bader's analysis of the density", "program": "our DFT code", "known_error": "In our tests on over 100 crystals, our DFT code's and VASP's mean charges of an element differed by 0.01 e in the median, and by about 0.3 e at most, in perchlorates, where our DFT code's match a calculation with all the electrons."}, "notes": ["Sites are numbered by element in the order of the structure's list, and are given only where an element's atoms differ by 0.05 e or more.", "A Bader charge is not an oxidation state: in a salt it's usually smaller, and in an alloy it also counts how the atoms share the space.", "Our own script averages the atoms' charges, and gives any maximum of the density on a bond between two like atoms of a non-metal or metalloid to those atoms.", "The values leave out spin–orbit coupling.", "The remaining notes are on the crystal's structure and ground state.", "In our tests on oxides, the gap in r²SCAN with a U missed measured ones by 0.5 eV on average, and was about as often too wide as too narrow.", "r²SCAN+U can choose the wrong magnetic order, or give one to a crystal that really has none."], "caution": "The crystal's structure or ground state is in some doubt; see the notes after the results.", "structure": {"cell": {"a": 4.934, "b": 8.823, "c": 4.993, "beta": 90.61}, "sites": [["Li", "1a", 0, 0, 0], ["Li", "1b", 0, 0.3509, 0.5], ["Li", "1c", 0.5, 0.8702, 0], ["Li", "1d", 0.5, 0.5083, 0.5], ["Fe", "1a", 0, 0.6025, 0], ["W", "1b", 0, 0.7659, 0.5], ["W", "1c", 0.5, 0.311, 0], ["W", "1d", 0.5, 0.0845, 0.5], ["O", "2e", 0.1912, 0.8071, 0.8095], ["O", "2e", 0.2269, 0.6318, 0.3415], ["O", "2e", 0.2601, 0.9535, 0.3467], ["O", "2e", 0.2643, 0.4397, 0.839], ["O", "2e", 0.2951, 0.2694, 0.3114], ["O", "2e", 0.2968, 0.128, 0.8087]], "relaxed_in": "r²SCAN+U (U = 2.5 eV on Fe and 3 eV on W)", "starting_structure": "a calculated one from the Materials Project"}, "values": {"mean_charges_e": {"Li": 0.91, "Fe": 1.51, "W": 3.16, "O": -1.22}, "charges_of_unlike_sites_e": {"W1": 3.13, "W2": 3.17, "W3": 3.18, "O1": -1.24, "O2": -1.2, "O3": -1.2, "O4": -1.2, "O5": -1.26, "O6": -1.22}, "mean_basin_volumes_Å3": {"Li": 3.2, "Fe": 9.5, "W": 8.8, "O": 14.1}}, "ground_state": {"method": "r²SCAN+U", "program": "our DFT code", "energy_above_hull_meV_per_atom": 55, "magnetic_order": "ferromagnetic", "kind_of_order_is_decided_in_this_method": false}, "notes_on_the_results": {"notes": ["The remaining notes are on the crystal's structure and ground state.", "The magnetic order is undecided, since the lowest states are too close to rank with confidence.", "The gap depends on the order: in r²SCAN+U and on the same k-points, another state, with opposed spins and no net moment, has a gap that is 0.08 eV wider."]}, "run_times": {"this_property": ["Our DFT code, r²SCAN+U single point with Bader charges (20 atoms, 180 k-points, spin-polarised): 69 s on 16 vCPUs (Intel Xeon)."]}}